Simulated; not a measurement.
{"fragment": "IrF6", "formula": "IrF6", "covered_by": "Si*, 8 in the cell, or 7.8 a nm²", "face": "Ir(111)", "about": "Part of a network of reactions for the thermal atomic layer deposition of Ir on itself. The slab was cut from the crystal at rev-vdW-DF2's lattice (a = 3.859 Å), and is 11.1 Å thick, with its lowest 67% of atoms held. In rev-vdW-DF2's tests of this slab with Cl, CO and an adatom, a finer k-mesh than the energies' moved an energy of adsorption by up to 0.02 eV (1.0%), a wider cell (where the site was the same) by 0.05 eV (2.3%), and more held layers by 0.06 eV (2.9%), where the percentages are of those energies' mean size.", "method": "Plane-wave PAW DFT in our DFT code. rev-vdW-DF2 made the structures and vibrations, from starts that learned potentials proposed, and r²SCAN+rVV10, optB88-vdW and RPBE are single points on those structures. optB88-vdW is close kin to rev-vdW-DF2, so their agreement shows little. RPBE has no dispersion, so it binds large fragments too weakly, to the slab and to each other. A star marks what is adsorbed. Energies are electronic, with no zero-point energy unless they say so. PET-MAD ran with D3 dispersion. The slab is Ir96, with its lowest 64 atoms held, in a cell of 1.03 nm² by 30 Å, with a dipole correction. Its k-mesh is 2×2 shifted for structures and 3×3 shifted for energies, which are extrapolated from a Gaussian smearing of 0.2 eV. Each energy had a search for lower electronic states. rev-vdW-DF2's also tested for a magnet, and the other methods have spin only where it found one. In a bond or a structure the slab's atoms are marked (s) and the layer's (l), and z is from the slab's highest atom under the layer alone. Atoms count as bonded within 1.22 times the sum of their covalent radii plus 0.1 Å, and hollows of different stacking aren't told apart. Wavenumbers are with the slab held still, so by the reduced mass the stretch of a bond to one of its atoms is too low, by up to about half where that atom is much the lighter. The layer is held still too, so the stretch of a heavy atom's bond to one of its light atoms can be several times too low. The layer serves as the surface. Its atoms stay near their places in the lowest arrangement found in which all touch the slab, and none of the slab's moves by over about 1.8 Å. Each energy is taken against that layer alone. Whatever the equation names is added to the whole layer. Whether such a layer would form, or last at a process's temperature, isn't tested here.", "the_layer_alone_in_rev-vdW-DF2": {"copies_by_their_bonds": {"Si to 3 Ir": 8}, "contacts_of_bonding_length_between_copies": {"Si–Si": 8}}, "known_errors": ["Against 9 binding energies of H, O and small molecules on Ru, Rh and Ir, derived from measurements, the mean absolute error was 0.33 eV (29% of the mean size) in rev-vdW-DF2, 0.49 (43%) in r²SCAN+rVV10, 0.33 (29%) in optB88-vdW and 0.29 (25%) in RPBE. In rev-vdW-DF2, all of them were too strong. RPBE's error is mostly that of NH₃ and two alkanes, which it binds too weakly or not at all. In rev-vdW-DF2, 7 differences between them of over 0.2 eV (0.61 on average) were 25% off, and 100% had the right sign. So rev-vdW-DF2 missed our pass mark (0.2 eV and 25%, with differences under 50% off and 85% right in sign). Trends between faces are barely tested. No measured case had a halogen, a precursor or a large ligand, or was on Mo or a compound.", "In all 26 whole reactions that were checked against tabulated enthalpies (of metal halides, carbonyls and RuO₄), all four methods put the way from the gaseous precursor to the film too far uphill, by a mean 1.6 to 1.9 eV a molecule (47% to 57% of the mean size). Their spread doesn't show this error, and how it's shared among the steps is unknown.", "That check is of clean faces. Among spectators only two values were checked, water's binding among O on Ru and CO's barrier to burning among O on Rh (with 0.44 of a layer, against the measured 0.5), and the mean absolute error was 0.18 eV (20% of the mean size) in rev-vdW-DF2, 0.33 (37%) in r²SCAN+rVV10, 0.18 (21%) in optB88-vdW and 0.27 (30%) in RPBE. These are too few for a pass.", "A lower arrangement may exist. A fragment that is no step's reactant has seldom had such a start.", "Of 161 random states and tops on covered faces, a search twice as long from another seed found one lower by over 0.1 eV for 29 (18%), by 1.12 eV at most, and only a higher one for 25. It found one for 1 of the 2 that had none.", "In 14 random cases with no spin in the narrower cells, VASP's r²SCAN+rVV10 gave the saddles' heights over their two ends within 0.008 eV of this program's on average (1.0% of their mean size), and 0.04 eV at worst."], "search": "The learned potential PET-MAD relaxed 112 starts, and then 96 changes to the lowest. The starts brought the free molecule down onto the layer, and as that could bond its centre to the surface, 72 more were docked. Another learned potential relaxed the lowest again, with more starts. DFT relaxed 5 of the proposed structures.", "reaction": "IrF6(g) → IrF6*", "its_energy_eV": {"covered": {"rev-vdW-DF2": -4.5, "r²SCAN+rVV10": -5.13, "optB88-vdW": -4.72, "RPBE": -3.5, "range": "1.63 eV, 37% of their mean size (0.63 eV without RPBE)", "signs": "agree"}, "clean": {"rev-vdW-DF2": -2.34, "r²SCAN+rVV10": -2.91, "optB88-vdW": -2.52, "RPBE": -1.21}}, "rise_from_the_clean_face_eV": {"rev-vdW-DF2": -2.16, "r²SCAN+rVV10": -2.22, "optB88-vdW": -2.19, "RPBE": -2.29, "range": "0.13 eV, 6% of their mean size (0.06 eV without RPBE)", "signs": "agree"}, "in_rev-vdW-DF2": {"bonded": "Ir to 1 Si; F to 1 Si (×3)", "bonded_on_the_clean_face": "F to 1 Ir (×3)", "bonds_to_the_slab_Å": {"Ir1–Si(l)": [2.54], "F2–Si(l)": [1.63], "F4–Si(l)": [1.73], "F6–Si(l)": [1.7]}, "own_bonds_Å": {"Ir1–F2": 2.34, "Ir1–F3": 1.9, "Ir1–F4": 2.23, "Ir1–F5": 1.89, "Ir1–F6": 2.28, "Ir1–F7": 1.88}, "bader_charge_e": -2.49, "bader_charges_e": {"Ir1": 1.49, "F2": -0.83, "F3": -0.52, "F4": -0.81, "F5": -0.51, "F6": -0.82, "F7": -0.49}, "work_function_eV": {"the_layer_alone": 5.23, "with_it": 6.67}, "structure_Å": "Ir1 0.00 0.00 4.31; F2 1.63 1.33 3.30; F3 -0.16 1.69 5.16; F4 -0.21 -1.85 3.09; F5 1.64 -0.46 5.14; F6 -1.91 0.03 3.08; F7 -1.20 -1.01 5.34; Si(l) -0.79 -0.64 1.99; Si(l) 1.59 1.42 1.67"}, "notes": ["IrF6* is bound differently on the clean face (F to 1 Ir (×3)), so the two faces' values are of unlike states."], "doubts": ["Some of these results are doubtful; see the notes after them."], "notes_on_the_results": {"doubts": ["IrF6* moves an atom of the slab or the layer by 0.83 Å, so it doesn't simply lie on the face as that was cut.", "In rev-vdW-DF2 2 of 5 starts of IrF6* didn't stay as they were. The lowest of those became IrF4* + 2 F*, 3.58 eV below the given state, which may be short-lived.", "On PET-MAD 77 of 112 starts of IrF6* broke up, so it may split as it lands. Its state is only the lowest that stayed whole."]}, "run_times": ["a search for a fragment's layers with the learned potential PET-MAD (114 atoms): 1,962 s on 16 vCPUs (AMD EPYC).", "anneals by molecular dynamics, and relaxations with a learned potential, and not DFT (104 atoms): 110 s on one shared H100.", "relaxations with a learned potential, and not DFT, 2 runs (104 to 111 atoms): 1 to 27 s each on one shared H100.", "rev-vdW-DF2 relaxation of a slab in our DFT code, 10 runs (104 to 111 atoms): 64 to 2,467 s each on 16 vCPUs (AMD EPYC, Intel Xeon).", "rev-vdW-DF2 single point on a slab in our DFT code, with a search for lower electronic states, 4 runs (104 to 111 atoms): 35 to 1,818 s each on 16 vCPUs (AMD EPYC, Intel Xeon).", "a search for a fragment's poses with the learned potential PET-MAD (111 atoms): 3,160 s on 16 vCPUs (Intel Xeon).", "r²SCAN+rVV10 single point on a slab in our DFT code, with a search for lower electronic states, 2 runs (104 to 111 atoms): 284 to 383 s each on 16 vCPUs (AMD EPYC).", "optB88-vdW single point on a slab in our DFT code, with a search for lower electronic states, 2 runs (104 to 111 atoms): 68 to 237 s each on 16 vCPUs (AMD EPYC, Intel Xeon).", "RPBE single point on a slab in our DFT code, with a search for lower electronic states, 2 runs (104 to 111 atoms): 51 to 138 s each on 16 vCPUs (AMD EPYC, Intel Xeon).", "rev-vdW-DF2 force constants of an adsorbate by finite differences in our DFT code, 2 runs (111 atoms): 413 to 2,063 s each on 16 vCPUs (AMD EPYC, Intel Xeon)."]}